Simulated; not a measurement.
{"formula": "Ag2ZrS3", "space_group": "Cc", "property": "relaxed structure and formation energy", "method": {"name": "r²SCAN", "program": "dft", "known_error": "On compounds other than oxides and halides in our tests, it missed measured formation enthalpies by 0.06 eV per atom and volumes by 1.6% on average. Its competing phases and elements may have used any of our builds. Put on one zero, their energies agreed within 0.13 meV per atom in nine of ten, but about one magnetic run in fifty ended in another state."}, "notes": ["The hull is built from a list of measured and predicted phases of these elements, in the same method. Most of those were relaxed by a learned potential and then loosely by DFT, which in a few left the potential's cell as it was.", "In our tests the cohesive energies of 22 transition metals missed by 0.4 eV per atom on average, and a compound carries its elements' errors in proportion.", "A label such as Ag1 counts that element's sites, in the structure's order.", "The formation energy is relative to fcc Ag, ω-Zr (lower in r²SCAN than its usual form) and orthorhombic S₈.", "Our list of phases has no other structure of this formula, so none was compared.", "r²SCAN puts Cu's and Ag's filled d levels too high, so such a compound's gap is typically 0.6 to 1.1 eV too narrow, and can close."], "values": {"formation_energy_eV_per_atom": -0.903, "energy_above_hull_meV_per_atom": 56, "cohesive_energy_eV_per_atom": 4.29, "band_gap_eV": 0.95, "gap_is_direct": false, "least_direct_gap_eV": 1.15, "density_g_per_cm3": 5.54, "volume_Å3_per_atom": 20.12, "magnetic_order": "none", "dimensions_of_bonding": 3, "is_polar": true, "nearest_neighbours_Å": {"Zr–S": 2.5, "Ag–S": 2.57}, "neighbours": {"Ag1": "5 S at 2.57 to 2.93 Å and 1 Zr at 3.26 Å", "Ag2": "6 S (5 at 2.57 to 2.95 and 1 at 3.34 Å) and 1 Zr at 3.26 Å [AgS₆ octahedron, uneven bonds, angles 67 to 115°]", "Zr": "6 S at 2.50 to 2.77 Å and 2 Ag at 3.26 Å [ZrS₆ octahedron, uneven bonds, angles 78 to 103°]", "S1": "2 Zr at 2.50 and 2.65 Å and 3 Ag (1 at 2.57, 1 at 2.71 and 1 at 2.95 Å)", "S2": "2 Zr at 2.52 and 2.77 Å and 4 Ag (1 at 2.57, 2 at 2.64 and 1 at 3.34 Å)", "S3": "2 Zr at 2.53 and 2.67 Å and 4 Ag at 2.64 to 2.93 Å"}, "shortest_distances_of_other_pairs_Å": {"Ag–Ag": 3.58, "Zr–Zr": 3.86}, "lowest_mixture_of_other_formulas": [{"formula": "Ag2S", "space_group": "Cmcm", "share_of_atoms": 0.5, "formation_energy_eV_per_atom": -0.125, "structure_is_from": "the Materials Project"}, {"formula": "ZrS2", "space_group": "P-3m1", "share_of_atoms": 0.5, "formation_energy_eV_per_atom": -1.793, "structure_is_from": "the Materials Project"}], "energy_above_that_mixture_meV_per_atom": 56}, "structure": {"cell": {"a": 7.174, "b": 11.11, "c": 6.714, "beta": 115.51}, "sites": [["Ag", "4a", 0, 0.0895, 0], ["Ag", "4a", 0.0495, 0.2617, 0.5745], ["Zr", "4a", 0.0154, 0.4142, 0.1461], ["S", "4a", 0.225, 0.4239, 0.9044], ["S", "4a", 0.2346, 0.2329, 0.3243], ["S", "4a", 0.2817, 0.0726, 0.8404]], "relaxed_in": "r²SCAN", "before_relaxation": {"source": "a calculated one from the Open Quantum Materials Database", "space_group": "Cc", "cell": {"a": 7.231, "b": 11.193, "c": 6.768, "beta": 116.13}, "sites": [["Ag", "4a", 0, 0.088, 0], ["Ag", "4a", 0.0173, 0.2668, 0.545], ["Zr", "4a", 0.0187, 0.4194, 0.1482], ["S", "4a", 0.2179, 0.4136, 0.8969], ["S", "4a", 0.2372, 0.2406, 0.3361], ["S", "4a", 0.2682, 0.0614, 0.8179]]}}, "notes_on_the_results": {"notes": ["DFT reaches this structure both by itself and after a learned potential has taken the relaxation's first steps. No distortion of lower symmetry was looked for, except any that an order of spins or orbitals brings, so the crystal may be unstable against one.", "Through its 5 S, Ag1 shares edges with 3 Ag and 4 Zr, and corners with 8 Ag (Ag–S–Ag 88 to 167°) and 2 Zr. Through its 6 S, Ag2 shares edges with 5 Ag and 5 Zr, and corners with 6 Ag (Ag–S–Ag 95 to 167°) and 2 Zr. Through its 6 S, Zr shares edges with 9 Ag and 2 Zr, and corners with 4 Ag and 2 Zr (Zr–S–Zr 160°).", "No moments survive from a start with parallel spins.", "The band gap is indirect, from the zone-boundary point k = (0, 1, 0) to the zone-boundary point k = (0.5, 0.5, −0.5). The least direct gap lies at the zone-boundary point k = (0, 1, 0). Here k is in the reciprocal axes of the conventional cell."]}, "run_times": {"relaxation_and_ground_state": ["The learned potential PET-MAD, first guess at the structure, which DFT may not use (12 atoms): 10 s on 4 vCPUs (AMD EPYC).", "r²SCAN single point, 4 runs (12 atoms): from 19 s (36 k-points, spin-polarised) to 43 s (160 k-points) on 4 vCPUs (Intel Xeon), summing to 1.9 min.", "r²SCAN relaxation (12 atoms, 84 k-points, 10 steps): 23 s on 16 vCPUs (Intel Xeon).", "r²SCAN relaxation (12 atoms, 36 k-points, 8 steps): 25 s on 4 vCPUs (Intel Xeon).", "r²SCAN single point with band energies (12 atoms, 96 k-points, bands at 150 k-points): 26 s on 16 vCPUs (Intel Xeon).", "r²SCAN single point with band energies (12 atoms, 96 k-points, bands at 13 k-points): 28 s on 4 vCPUs (Intel Xeon).", "Together these used 25 vCPU-minutes."]}}